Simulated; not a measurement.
{"material": "amorphous Nb₄₆Hf₃₃Ti₂₁ oxide", "family": "optical oxide films and glasses", "design": {"base": "Nb", "second": "Ti", "second_percent": 21, "third": "Hf", "third_percent": 33, "fourth": null, "fourth_percent": 0}, "nominal_atomic_percent": {"Hf": 10.22, "Nb": 14.24, "O": 69.04, "Ti": 6.5}, "method": "The learned potential PET-MAD-S 1.6 cooled 6 melts of about 98 atoms (starting temperature 4100 to 4500 K) at 90 to 99 K/ps, with its pressure corrected to DFT's, to 45% of their starting temperature, and then to 300 K in a few ps. r²SCAN+rVV10 then relaxed each glass's atoms and volume at 0 K. Springs kept the hot anions from pairing. So fast a quench leaves more disorder than a real glass has, and the composition may really crystallise or unmix. VASP then calculated the cells in r²SCAN+rVV10 at one k-point, without spin. A cell counts as relaxed if no force is over 0.15 eV/Å. A learned potential proposes how the ions follow a strain or a field, and directions in which it slides are pinned. That can leave one cell's modulus a fifth too high. The moduli are Voigt's averages, an upper bound. Neighbours are counted within 1.32 times the cation's usual distance to its three nearest anions, and their means are over the cations. The mean bond length averages each kind of bond's median. The formation energy is from the elements' crystals and molecules, whose runs had their own cutoff and k-meshes, with no correction. The electrons' responses are plain r²SCAN's. The spectrum is of independent electrons on a finer mesh, with the empty bands raised by HSE06's shift. Tauc's line is fitted where α is 30,000 to 200,000 per cm, and no gap is given where it ends well below the cells' lowest transitions. The index is at 633 nm, from ε∞ in a finite field, with that spectrum's dispersion.", "check_against_measurements": {"summary": "Against measurements on dense films and bulk glasses of oxides and oxynitrides, this method's mean error, and its root-mean-square error in a change, were: density 1% low and 5% (45 cases); Young's modulus 18% low and 21% (29 cases); index 1% high and 3% (34 cases); dielectric constant κ 3% low and 37% (76 cases); Tauc gap 13% low and 23% (31 cases, and 1 with no value). Over amorphous materials of all sorts, they were 1% high and 2% for 50 bond lengths, and 1% high and 13% for 53 coordination numbers. No formation energy or thermal conductivity was compared.", "properties": {"density": {"bar": "met", "least_change_taken_as_resolved": "12%"}, "Young's modulus": {"bar": "missed, with an error in a change of 21% (23% among films), against a bar of 11% and 64% for predicting no change", "least_change_taken_as_resolved": "26%"}, "refractive index": {"bar": "missed, with an error in a change of 4.1% among films, against a bar of 3.5% and 19% for predicting no change", "least_change_taken_as_resolved": "7%"}, "dielectric constant κ": {"bar": "missed, with an error in a change of 37% (45% among films), against a bar of 15% and 90% for predicting no change", "least_change_taken_as_resolved": "57%"}, "Tauc gap": {"bar": "missed, with an error in a change of 23%, against a bar of 9% and 39% for predicting no change", "least_change_taken_as_resolved": "26%"}, "mean bond length": {"bar": "missed, with an error in a change of 2.7% among films, against a bar of 2% and 22% for predicting no change", "least_change_taken_as_resolved": "4%"}, "mean coordination number": {"bar": "missed, with an error in a change of 13% (15% among films), against a bar of 10% and 69% for predicting no change", "least_change_taken_as_resolved": "17%"}}}, "density_g_per_cm3": {"mean": 5.813, "standard_error": 0.131, "cells": 6}, "youngs_modulus_gpa": {"mean": 100.114, "standard_error": 6.139, "cells": 6}, "refractive_index": {"mean": 2.217, "standard_error": 0.026, "cells": 4}, "static_dielectric_constant": {"mean": 22.111, "standard_error": 1.48, "cells": 4}, "tauc_gap_ev": {"mean": 4.157, "standard_error": 0.031, "cells": 4}, "mean_coordination": {"mean": 5.951, "standard_error": 0.105, "cells": 6}, "mean_bond_length_angstrom": {"mean": 2.013, "standard_error": 0.006, "cells": 6}, "formation_energy_ev_per_atom": {"mean": -3.196, "standard_error": 0.01, "cells": 6}, "reuss_lower_bound_on_youngs_modulus_gpa": 78.298, "neighbours": {"Hf": {"O": {"number": 6.417, "median_distance_angstrom": 2.101}}, "Nb": {"O": {"number": 5.845, "median_distance_angstrom": 1.979}}, "O": {"Hf": {"number": 0.948, "median_distance_angstrom": 2.101}, "Nb": {"number": 1.209, "median_distance_angstrom": 1.979}, "Ti": {"number": 0.51, "median_distance_angstrom": 1.93}}, "Ti": {"O": {"number": 5.447, "median_distance_angstrom": 1.93}}}, "spectrum": {"note": "Near and below the gap it includes the defect states that so fast a quench leaves.", "photon_energy_ev": [3.2, 3.7, 4.2, 4.7, 5.2, 5.7, 6.2, 6.7, 7.2], "epsilon_2": [0.0, 0.0, 0.041, 0.921, 2.737, 4.388, 5.229, 5.425, 5.308]}, "notes_on_the_results": {"remarks": ["HSE06's highest filled and lowest empty levels at Γ, which may be a defect's, lie 4.05, 4.23, 4.15, 4.25 eV apart in the cells. It puts the six levels on each side of the gap 1.13 eV further apart, on average, than r²SCAN does.", "Tauc's line is fitted to the cells' mean r²SCAN spectrum of independent electrons, raised by that much, where α is 30,000 to 200,000 cm⁻¹. α first reaches 10,000 cm⁻¹ at 4.35 eV and 100,000 cm⁻¹ at 4.80 eV.", "The cells' own indices are 2.264, 2.168, 2.177, 2.257, and those cells' mean density is 5.894 g/cm³."]}, "run_times": ["melt and quench on the learned potential PET-MAD-S 1.6 (with VASP's single points, to correct its pressure), 6 runs (97 to 100 atoms): 5,981 to 18,833 s each on 4 vCPUs (AMD EPYC).", "r²SCAN+rVV10 relaxation in VASP, 6 runs (97 to 100 atoms): 315 to 3,572 s each on 16 vCPUs (AMD EPYC, Intel Xeon).", "r²SCAN response to a field in VASP, 4 runs (97 to 100 atoms): 1,879 to 3,995 s each on 16 vCPUs (AMD EPYC, Intel Xeon).", "r²SCAN+rVV10 force constants in VASP, 4 runs (97 to 100 atoms): 872 to 1,062 s each on 16 vCPUs (AMD EPYC).", "r²SCAN+rVV10 elastic constants in VASP, 6 runs (97 to 100 atoms): 962 to 2,065 s each on 16 vCPUs (AMD EPYC, Intel Xeon).", "HSE06 levels in VASP, 4 runs (97 to 100 atoms): 271 to 366 s each on 16 vCPUs (AMD EPYC, Intel Xeon).", "r²SCAN optical spectrum in VASP, 4 runs (97 to 100 atoms): 655 to 792 s each on 16 vCPUs (Intel Xeon).", "r²SCAN response to a field in VASP (again, by damped steps, as the Born charges had missed their sum rule) (97 atoms): 6,928 s on 16 vCPUs (AMD EPYC)."]}